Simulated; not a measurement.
{"formula": "V2C", "space_group": "Pbcn", "property": "vacancy", "of": {"defect": "V vacancy", "charge": 0}, "method": {"name": "r²SCAN supercell, relaxed in a fixed cell", "program": "dft", "known_error": "In 25 pure metals the vacancy's energy was 0.3 eV from the measured one on average and up to 1.1 eV off; no alloy or metallic compound was checked, and of magnetic compounds only two oxides, whose O vacancies were 0.3 and 0.9 eV too high."}, "notes": ["It is in a supercell of 96 atoms that repeats every 10.7 Å.", "In the compound the chemical potential of V is at most its element's, and wherever it is lower, the vacancy costs less by as much.", "The remaining notes are on the crystal's structure and ground state.", "A real form can lie above another if it is made at high pressure or temperature. DFT can also misrank two forms, as r²SCAN puts rutile above anatase, and hcp Co above bcc."], "caution": "The crystal's structure or ground state is in some doubt; see the notes after the results.", "structure": {"cell": {"a": 4.511, "b": 5.738, "c": 5.002}, "sites": [["V", "8d", 0.2427, 0.1169, 0.0758], ["C", "4c", 0, 0.3746, 0.25]], "relaxed_in": "r²SCAN", "starting_structure": "a measured one from the Crystallography Open Database"}, "values": {"formation_energy_with_its_atom_put_in_its_element_eV": 4.48, "the_same_with_no_atom_moved_eV": 4.79, "element_as": "bcc V (space group Im-3m)", "change_of_net_moment_muB": 0.0}, "ground_state": {"method": "r²SCAN", "program": "dft", "energy_above_hull_meV_per_atom": 9, "magnetic_order": "none"}, "notes_on_the_results": {"notes": ["Relaxing moves the nearest atoms: 3 C by between 0.11 Å inwards and 0.01 Å outwards.", "A learned potential (PET-OMat) gave DFT its first guess, and found no other low minimum by pushing the atoms around this vacancy.", "The remaining notes are on the crystal's structure and ground state.", "The crystal lies 9 meV per atom above another structure of this formula, one built by analogy with a form of Nb₂C, in space group Pnma."]}, "run_times": {"this_property": ["The learned potential PET-OMat, relaxations of a supercell with a vacancy (95 atoms, 1 defect position): 60 s on 16 vCPUs (AMD EPYC).", "r²SCAN relaxation in a fixed cell, 2 runs (16 k-points, 5 steps): 1.7 min (96 atoms) and 2.1 min (95 atoms) on 16 vCPUs (AMD EPYC).", "r²SCAN single point, 5 runs: from 16 s (12 atoms, 1,512 k-points) to 10 min (95 atoms, 189 k-points) on 16 vCPUs (AMD EPYC), summing to 23 min.", "r²SCAN single point (12 atoms, 128 k-points): 12 s on 4 vCPUs (AMD EPYC).", "Together these used 7.4 vCPU-hours.", "Its runs, timed or not, include those on the perfect crystal, but not any shared ones behind its element's energy."]}}